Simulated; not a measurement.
{"material": "amorphous SiO₂/largely crystalline HfO₂ with an oxide layer of 50% Dy and 50% Mg", "family": "dipole layers between amorphous silica and largely crystalline hafnia", "design": {"dopant": "Mg", "codopant": "Dy", "share": 50}, "added_cations_1e14_per_cm2": {"Dy": 3.63, "Mg": 3.63}, "method": "Learned potentials made this structure. NEP89 quenched the two films, and PET-MAD relaxed them, and then, with every mass set to 25 u, melted the middle of the stack at 5000 K, held it at 3200 K for 4.5 ps, cooled it to 1400 K in 9 ps and then to 100 K, and relaxed it. r²SCAN in our DFT code at 500 eV (PAW, Γ point, dipole correction) then relaxed it for up to 12 steps, towards 0.12 eV/Å. Atoms tagged 0 stayed where the potentials put them, and those tagged 2 moved as one body. The undoped stacks' and crystalline oxides' values were calculated beforehand in our DFT code, with the same PAW files. A threshold shift is the vacuum step of a blank, which is the same stack with a layer of HfO₂, less this stack's. The learned potential is poor for open 4f shells, so it melted Y in place of Dy, and only the DFT relaxation tells the two apart. There Dy is trivalent, with its 4f electrons held in the core, so their levels are left out of the gap.", "check_against_measurements": "This method missed its check: for six elements, differences between mean shifts were 0.32 V off, where 0.25 was allowed and predicting no change gives 0.44. That supports a large change's direction, and not its size. The other quantities are unchecked. Measured with Dy alone, in other stacks: about −0.25 V from a 1 nm cap, of which an unknown share reached the interface (Van Elshocht et al., Journal of Vacuum Science and Technology B 27, 209, 2009).", "limits": "There is no silicon channel, gate metal or fixed charge, and the layer was put at the interface by hand. The potentials have no explicit long-range electrostatics. PET-MAD's energies favour large dipoles more than r²SCAN's do, so it probably exaggerates differences between layers. The slab's free faces can set its gap. The melt's height is fixed by an assumed volume for each oxide, which the added thickness mostly repeats.", "note": "This is one small glass. Its step scatters from glass to glass by 0.6 to 1.2 V, depending on the layer, so only the mean of many is a prediction. A state's shares are as our DFT code divides it among the atoms, and another division would give other shares.", "caution": "Some of these results are doubtful; see the notes after them.", "zero_of_the_shifts": "The blank only adds HfO₂ to HfO₂, which should shift nothing, yet its vacuum step lies 0.26 ± 0.05 V from that of the stack with no layer, for an unknown cause. So the zero of these shifts is unsure by about that much, and those from the blank were mostly more negative than the measured ones.", "threshold_shift_of_all_cells_V": {"mean": -0.388, "standard_error": 0.078, "cells": 128, "mean_from_the_stack_with_no_layer": -0.124}, "r2SCAN": {"vacuum_step_hafnia_less_silica_eV": -1.04, "slab_gap_eV": 4.329, "highest_filled_state_shares": {"Si": 0.0, "O": 0.95, "Hf": 0.04, "Mg": 0.0, "Dy": 0.0}, "lowest_empty_state_shares": {"Si": 0.02, "O": 0.57, "Hf": 0.09, "Mg": 0.12, "Dy": 0.21}, "threshold_shift_V": -0.378, "largest_force_left_eV_per_angstrom": 0.079, "dopants": {"Dy": {"effective_coordination_number": 4.73, "oxygen_bond_angstrom": 2.233, "share_of_its_oxygens_on_Si": 0.53, "share_of_its_oxygens_on_Hf": 0.53}, "Mg": {"effective_coordination_number": 4.39, "oxygen_bond_angstrom": 2.037, "share_of_its_oxygens_on_Si": 0.53, "share_of_its_oxygens_on_Hf": 0.59}}, "Si_O_Si_bridges": 42, "oxygens_on_one_Si": 12, "O_O_bonds": 0}, "structure_from_the_learned_potentials": {"cell_angstrom": [10.5, 10.5, 29.0], "elements": "Si O O Si Si Si Si O O Si Si O Si O O O O O O Si O O Si O O O O Si O Si O Si O O O O O O Si O O O Si O Si O Si Si O Si O Si Si O O Si O O O O O O O Si O Si O O O O O O O O O Hf Hf Hf O O O Hf O Hf O Hf O Hf Hf Hf O O O Hf O O Hf Hf O O Hf Hf O O O Hf O O Hf O O Hf O O O O O Hf Hf O O Hf O O Hf O O Hf Hf O O O O O O O O O O O Hf O O O Mg O O Mg O Dy O O O O Dy Mg Dy O O Mg O Dy", "tags": "000110000011010101110110011001011111011101001111100011011110010010101010121212222212222122112112112121211122111211212122112212222111211211211122111111111111111111", "positions_angstrom": [[0.76, 0.581, 6.074], [4.452, 4.374, 8.24], [8.65, 3.185, 6.963], [3.589, 3.423, 12.442], [9.954, 5.124, 10.516], [4.683, 7.5, 6.774], [5.706, 1.906, 6.167], [0.191, 9.733, 6.781], [2.17, 0.05, 5.422], [8.631, 1.666, 6.374], [6.257, 7.371, 10.805], [4.69, 7.265, 10.503], [9.533, 9.768, 7.924], [10.417, 5.059, 13.9], [4.379, 6.017, 6.161], [0.572, 4.323, 11.382], [1.183, 1.844, 7.0], [1.67, 0.224, 10.881], [2.39, 10.458, 17.673], [0.97, 1.115, 14.778], [5.341, 3.475, 5.902], [5.737, 10.244, 9.554], [7.86, 5.93, 12.786], [3.704, 10.429, 7.677], [3.813, 7.754, 8.13], [4.258, 10.23, 11.719], [0.032, 6.598, 10.13], [9.352, 4.511, 7.567], [2.787, 3.875, 6.264], [1.059, 5.012, 12.796], [4.206, 8.718, 5.783], [7.448, 4.118, 15.26], [10.187, 9.949, 9.38], [0.441, 10.064, 14.606], [8.432, 7.22, 13.655], [6.641, 0.968, 11.865], [7.197, 1.58, 5.624], [8.735, 5.357, 11.542], [3.283, 4.267, 9.401], [6.496, 6.374, 12.04], [8.646, 0.603, 7.617], [3.832, 3.962, 10.899], [1.56, 3.396, 7.211], [2.054, 3.38, 8.756], [3.395, 7.228, 9.575], [2.452, 4.322, 13.24], [1.014, 7.442, 11.1], [3.142, 0.799, 11.168], [2.228, 8.106, 10.272], [7.62, 7.162, 7.922], [9.89, 1.242, 5.381], [4.726, 0.668, 8.707], [5.847, 10.27, 11.203], [2.913, 1.966, 12.223], [8.622, 8.436, 7.919], [0.156, 10.213, 10.884], [7.13, 6.974, 9.48], [3.778, 1.405, 9.792], [7.459, 4.666, 13.704], [9.582, 4.357, 9.163], [0.354, 4.46, 6.932], [0.176, 8.722, 11.674], [4.675, 0.869, 5.447], [4.265, 4.461, 6.616], [6.589, 8.831, 11.466], [3.661, 10.243, 6.052], [2.703, 5.778, 9.5], [8.454, 5.859, 7.338], [1.431, 6.586, 12.402], [5.608, 1.663, 7.784], [9.611, 0.402, 11.864], [6.298, 7.531, 7.035], [0.938, 4.994, 16.256], [6.56, 1.469, 23.617], [7.345, 6.634, 17.808], [5.122, 1.468, 22.091], [6.107, 1.535, 18.13], [10.377, 4.964, 22.087], [6.234, 10.217, 21.804], [9.004, 4.962, 23.555], [3.708, 6.724, 21.611], [10.372, 1.468, 22.088], [10.327, 6.731, 17.975], [5.119, 8.469, 22.096], [3.706, 10.221, 21.608], [7.707, 10.216, 23.189], [8.966, 3.208, 21.603], [3.621, 6.737, 19.564], [7.71, 6.716, 23.189], [7.71, 3.213, 23.187], [2.345, 1.396, 19.793], [2.11, 3.073, 17.89], [3.748, 8.473, 23.569], [0.783, 4.759, 18.186], [7.599, 5.003, 19.682], [8.96, 6.718, 21.604], [3.489, 10.172, 19.456], [8.721, 10.245, 19.491], [1.308, 8.468, 23.616], [10.081, 4.983, 19.942], [2.457, 6.718, 23.193], [8.65, 3.195, 19.528], [6.243, 3.216, 21.796], [10.127, 1.413, 19.938], [10.182, 10.136, 17.997], [3.459, 3.193, 19.473], [0.993, 3.216, 21.796], [6.565, 4.964, 23.616], [0.927, 1.425, 18.282], [7.584, 8.576, 19.335], [2.389, 5.128, 19.371], [2.459, 3.216, 23.19], [4.766, 6.651, 17.909], [2.423, 8.335, 19.275], [0.986, 6.718, 21.803], [4.906, 8.408, 19.935], [0.984, 10.219, 21.802], [8.776, 6.742, 19.419], [2.455, 10.219, 23.193], [9.0, 8.468, 23.559], [6.031, 4.465, 15.981], [6.06, 8.257, 17.96], [3.75, 1.468, 23.565], [3.715, 3.214, 21.607], [6.17, 4.938, 18.183], [6.235, 6.719, 21.805], [1.313, 4.965, 23.616], [10.371, 8.469, 22.089], [5.126, 4.965, 22.092], [7.548, 1.405, 19.739], [4.726, 3.326, 17.924], [10.01, 8.46, 20.026], [8.956, 10.219, 21.602], [4.901, 4.946, 19.938], [4.856, 1.518, 19.838], [6.56, 8.467, 23.619], [5.211, 1.446, 16.187], [8.969, 8.491, 16.015], [1.307, 1.471, 23.617], [7.27, 3.191, 17.989], [9.129, 10.439, 16.15], [10.058, 3.14, 18.085], [3.754, 4.967, 23.561], [9.0, 1.463, 23.562], [10.161, 3.519, 15.342], [2.574, 1.299, 15.032], [8.171, 10.285, 14.286], [9.632, 9.345, 13.271], [5.739, 8.69, 15.977], [8.27, 1.669, 13.084], [4.984, 10.116, 18.068], [8.664, 4.863, 16.032], [0.191, 1.472, 16.243], [8.025, 2.603, 15.082], [4.119, 3.181, 15.594], [0.684, 8.499, 18.49], [3.98, 10.267, 16.058], [4.75, 3.334, 13.524], [7.656, 0.199, 17.493], [7.307, 8.501, 14.827], [0.124, 2.158, 13.873], [9.908, 6.496, 15.632]]}, "structure_after_r2SCAN": {"cell_angstrom": [10.5, 10.5, 29.0], "elements": "Si O O Si Si Si Si O O Si Si O Si O O O O O O Si O O Si O O O O Si O Si O Si O O O O O O Si O O O Si O Si O Si Si O Si O Si Si O O Si O O O O O O O Si O Si O O O O O O O O O Hf Hf Hf O O O Hf O Hf O Hf O Hf Hf Hf O O O Hf O O Hf Hf O O Hf Hf O O O Hf O O Hf O O Hf O O O O O Hf Hf O O Hf O O Hf O O Hf Hf O O O O O O O O O O O Hf O O O Mg O O Mg O Dy O O O O Dy Mg Dy O O Mg O Dy", "tags": "000110000011010101110110011001011111011101001111100011011110010010101010121212222212222122112112112121211122111211212122112212222111211211211122111111111111111111", "positions_angstrom": [[0.76, 0.581, 6.074], [4.452, 4.374, 8.24], [8.65, 3.185, 6.963], [3.642, 3.393, 12.415], [9.996, 5.103, 10.501], [4.683, 7.5, 6.774], [5.706, 1.906, 6.167], [0.191, 9.733, 6.781], [2.17, 0.05, 5.422], [8.631, 1.666, 6.374], [6.265, 7.293, 10.803], [4.703, 7.164, 10.49], [9.533, 9.768, 7.924], [10.452, 4.961, 13.828], [4.379, 6.017, 6.161], [0.647, 4.304, 11.32], [1.183, 1.844, 7.0], [1.676, 0.215, 10.873], [2.465, 10.293, 17.562], [1.041, 0.993, 14.689], [5.341, 3.475, 5.902], [5.723, 10.199, 9.521], [7.881, 5.8, 12.746], [3.704, 10.429, 7.677], [3.813, 7.754, 8.13], [4.242, 10.171, 11.671], [0.051, 6.586, 10.124], [9.352, 4.511, 7.567], [2.787, 3.875, 6.264], [1.115, 4.965, 12.751], [4.206, 8.718, 5.783], [7.493, 3.959, 15.196], [10.214, 9.936, 9.36], [0.491, 9.952, 14.506], [8.459, 7.071, 13.619], [6.615, 0.909, 11.813], [7.197, 1.58, 5.624], [8.76, 5.268, 11.503], [3.287, 4.255, 9.398], [6.516, 6.276, 12.016], [8.646, 0.603, 7.617], [3.876, 3.941, 10.875], [1.56, 3.396, 7.211], [2.054, 3.38, 8.756], [3.407, 7.197, 9.567], [2.512, 4.3, 13.2], [1.05, 7.414, 11.085], [3.15, 0.776, 11.154], [2.265, 8.094, 10.273], [7.62, 7.162, 7.922], [9.89, 1.242, 5.381], [4.726, 0.668, 8.707], [5.829, 10.201, 11.167], [2.945, 1.948, 12.202], [8.622, 8.436, 7.919], [0.176, 10.182, 10.864], [7.146, 6.947, 9.474], [3.789, 1.404, 9.789], [7.503, 4.506, 13.634], [9.582, 4.357, 9.163], [0.354, 4.46, 6.932], [0.211, 8.692, 11.643], [4.675, 0.869, 5.447], [4.265, 4.461, 6.616], [6.557, 8.763, 11.458], [3.661, 10.243, 6.052], [2.691, 5.761, 9.486], [8.454, 5.859, 7.338], [1.465, 6.552, 12.383], [5.608, 1.663, 7.784], [9.602, 0.342, 11.822], [6.298, 7.531, 7.035], [0.991, 4.827, 16.164], [6.576, 1.264, 23.506], [7.39, 6.452, 17.709], [5.138, 1.263, 21.98], [6.156, 1.347, 18.036], [10.394, 4.759, 21.976], [6.25, 10.012, 21.693], [9.021, 4.758, 23.444], [3.724, 6.519, 21.501], [10.388, 1.263, 21.977], [10.349, 6.543, 17.865], [5.136, 8.265, 21.986], [3.722, 10.016, 21.498], [7.723, 10.012, 23.078], [8.982, 3.003, 21.493], [3.647, 6.549, 19.454], [7.726, 6.511, 23.078], [7.727, 3.008, 23.076], [2.378, 1.208, 19.699], [2.162, 2.896, 17.788], [3.765, 8.268, 23.458], [0.82, 4.571, 18.084], [7.63, 4.813, 19.583], [8.976, 6.513, 21.494], [3.534, 9.988, 19.343], [8.763, 10.064, 19.378], [1.324, 8.264, 23.505], [10.11, 4.796, 19.83], [2.473, 6.513, 23.083], [8.689, 3.005, 19.42], [6.259, 3.012, 21.685], [10.158, 1.219, 19.83], [10.246, 9.966, 17.886], [3.501, 3.01, 19.368], [1.01, 3.011, 21.685], [6.582, 4.759, 23.506], [0.982, 1.244, 18.189], [7.616, 8.4, 19.223], [2.424, 4.945, 19.264], [2.475, 3.011, 23.079], [4.804, 6.455, 17.806], [2.46, 8.145, 19.142], [1.002, 6.513, 21.692], [4.936, 8.211, 19.824], [1.0, 10.014, 21.692], [8.802, 6.556, 19.312], [2.471, 10.014, 23.082], [9.017, 8.263, 23.449], [6.074, 4.292, 15.911], [6.092, 8.062, 17.868], [3.766, 1.264, 23.454], [3.732, 3.01, 21.497], [6.215, 4.754, 18.091], [6.251, 6.514, 21.695], [1.33, 4.76, 23.505], [10.387, 8.264, 21.978], [5.142, 4.76, 21.982], [7.577, 1.21, 19.645], [4.777, 3.135, 17.827], [10.039, 8.265, 19.91], [8.973, 10.014, 21.491], [4.927, 4.748, 19.834], [4.886, 1.324, 19.728], [6.577, 8.262, 23.508], [5.264, 1.272, 16.091], [9.043, 8.374, 15.896], [1.324, 1.266, 23.507], [7.318, 3.004, 17.891], [9.196, 10.315, 16.051], [10.103, 2.952, 17.986], [3.77, 4.762, 23.45], [9.016, 1.258, 23.451], [10.225, 3.378, 15.253], [2.646, 1.153, 14.954], [8.188, 10.18, 14.202], [9.652, 9.249, 13.216], [5.781, 8.522, 15.893], [8.255, 1.571, 13.017], [5.041, 9.932, 17.97], [8.705, 4.715, 15.958], [0.268, 1.334, 16.153], [8.083, 2.451, 15.033], [4.142, 3.004, 15.553], [0.711, 8.298, 18.376], [4.042, 10.088, 15.962], [4.799, 3.276, 13.495], [7.717, 0.038, 17.392], [7.348, 8.388, 14.748], [0.205, 2.05, 13.794], [9.94, 6.351, 15.554]]}, "notes_on_the_results": {"known_limit": "Where our DFT code holds a lanthanide's 4f shell in the core, it uses pslibrary's PAW files with an added f projector. That projector was set by agreement with VASP, so a repeat in VASP isn't wholly independent. "}, "run_times": ["melt and quench of 2 cells with the learned potential PET-MAD, 64 runs (162 atoms): 2,444 to 7,464 s each on 4 vCPUs (AMD EPYC, Intel Xeon).", "r²SCAN relaxation in our DFT code, 128 runs (162 atoms): 111 to 1,557 s each on 16 vCPUs (AMD EPYC, Intel Xeon).", "HSE06 single point in our DFT code, 4 runs (162 atoms): 434 to 1,188 s each on 16 vCPUs (AMD EPYC, Intel Xeon)."]}